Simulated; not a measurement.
{"formula": "BaEr2CuO5", "space_group": "Pnma", "property": "relaxed structure and ground state", "method": {"name": "RPBE", "program": "our DFT code", "in_general": "The crystal is relaxed with density functional theory in our DFT code, a plane-wave PAW code, using RPBE, a GGA functional, with spin. DFT starts from a learned potential's guess (PET-MAD or PET-OMat) where that lies near the starting structure, and from the starting structure too where the guess goes far. A few collinear magnetic orders are tried wherever a moment survives, and the relaxation keeps the starting symmetry unless such an order lowers it. All this is at 0 K, for perfectly ordered crystals, without zero-point energy, spin–orbit coupling, a Hubbard U or long-range dispersion forces.", "caveats": ["Holding 4f in the core can leave false steps in formation energy against La and Lu, which keep it in the valence. We haven't measured them in RPBE. A frozen 4f shell overstates the lanthanides' contraction. In our r²SCAN tests against measured cells, insulators' volumes were typically 2% too large with Pr or Nd and 1 to 2% too small with Dy to Tm, against 0.5% too large with Y, La or Lu.", "Our PAW files hold the 4f electrons of Er in the core, as those of a trivalent ion, so its 4f moments and levels are left out unless a method treats that shell by name."]}, "notes": ["Er is calculated as trivalent, with its 4f electrons held in the core, so their moment and levels are left out. Its PAW file is pslibrary's, regenerated by Quantum ESPRESSO 7.5's atomic code with an added f projector that was set by agreement with VASP.", "Holding 4f in the core can leave false steps in formation energy against La and Lu, which keep it in the valence. We haven't measured them in RPBE. A frozen 4f shell overstates the lanthanides' contraction. In our r²SCAN tests against measured cells, insulators' volumes were typically 2% too large with Pr or Nd and 1 to 2% too small with Dy to Tm, against 0.5% too large with Y, La or Lu."], "structure": {"cell": {"a": 12.264, "b": 5.713, "c": 7.283}, "sites": [["Ba", "4c", 0.0956, 0.25, 0.0666], ["Er", "4c", 0.2141, 0.25, 0.6114], ["Er", "4c", 0.4267, 0.25, 0.8963], ["Cu", "4c", 0.3385, 0.25, 0.2781], ["O", "4c", 0.4013, 0.25, 0.5875], ["O", "8d", 0.0695, -0.004, 0.6567], ["O", "8d", 0.2286, 0.0028, 0.3558]], "relaxed_in": "RPBE", "starting_structure": "a measured one from the Crystallography Open Database", "before_relaxation": {"space_group": "Pnma", "cell": {"a": 12.12, "b": 5.613, "c": 7.093}, "sites": [["Ba", "4c", 0.096, 0.25, 0.0719], ["Er", "4c", 0.2113, 0.25, 0.6164], ["Er", "4c", 0.427, 0.25, 0.8973], ["Cu", "4c", 0.3408, 0.25, 0.284], ["O", "4c", 0.4084, 0.25, 0.5609], ["O", "8d", 0.0834, 0.0063, 0.6685], ["O", "8d", 0.2197, 0.0004, 0.3371]]}}, "values": {"volume_Å3_per_atom": 14.18, "density_g_per_cm3": 8.01, "formation_energy_eV_per_atom": -2.535, "band_gap_eV": 0.87, "least_direct_gap_eV": 0.88, "magnetic_order_without_4f_moments": "antiferromagnetic", "net_spin_moment_without_4f_moments_μB_per_formula_unit": 0.0, "largest_atomic_spin_moment_without_4f_moments_μB": 0.54}, "measured": ["Measured at an unlisted temperature: a = 12.120 Å, b = 5.613 Å and c = 7.093 Å (Kan et al., Journal of the European Ceramic Society 21, 2593, 2001; COD 1526526). The relaxed volume is 5.8% larger. In the measured cell, the relaxed fractional coordinates put every atom within 0.21 Å of its measured place. One Ba atom's 5 nearest O in the measured crystal lie at a mean of 2.73 Å, and in the relaxed one the same atoms lie at a mean of 2.88 Å. Either the calculation or the measurement may be at fault, since published coordinates are often much less sure than the cell."], "notes_on_the_results": {"notes": ["Relaxed BaEr₂CuO₅: space group Pnma, 36 atoms in the primitive cell, 14.18 Å³ per atom, 8.01 g/cm³", "Neighbours: Ba has 11 O at 2.63 to 3.33 Å and 2 Cu at 3.35 Å. Er1 has 7 O at 2.30 to 2.40 Å. Er2 has 7 O at 2.27 to 2.41 Å and 1 Cu at 2.98 Å. Cu has 5 O (2 at 2.01, 2 at 2.03 and 1 at 2.38 Å) and 2 Er at 2.87 and 2.98 Å [CuO₅ square pyramid]. O1 has 2 Er at 2.27 and 2.30 Å, 1 Cu at 2.38 Å and 3 Ba (1 at 2.63 and 2 at 2.86 Å). O2 and O3 have 1 Cu at 2.01 to 2.03 Å, 3 Er at 2.31 to 2.41 Å and 2 Ba at 3.02 to 3.33 Å. The shortest Er–Er distance is 3.33 Å, Ba–Er 3.62 Å and Ba–Ba 3.82 Å.", "DFT ends in this structure both from the starting structure and from a learned potential's guess.", "Formation energy: −2.535 eV per atom, from bcc Ba (space group Im-3m), hcp Er (space group P6_3/mmc), fcc Cu (space group Fm-3m) and O₂ molecules.", "Magnetism: antiferromagnetic, with no net moment. Spins are opposed in half of the Cu–Cu pairs at 5.11 Å and in all at 5.71 Å. The spins form alternating (011) layers, 4.5 Å apart. The moments within atomic spheres, whose radii are about 0.4 of each atom's shortest bond and so grow with it, are Cu ±0.54, O2 ±0.09, O3 ±0.10 μB. Er's 4f moment is left out, since its 4f electrons are held in the core.", "This is the lowest state found from 14 collinear starts. On the structure relaxed from parallel spins, rougher runs with fewer k-points give the states these energies in meV per Cu, by the share of Cu–Cu pairs that are opposed: this order (half at 5.11 Å, half at 5.86 Å, none at 6.15 Å and all at 7.28 Å), −18.4; half at 5.11 Å, half at 5.86 Å, none at 6.15 Å and none at 7.28 Å, −18.3; half at 5.11 Å, half at 5.86 Å, half at 6.15 Å and all at 7.28 Å, −13.7; half at 5.11 Å, half at 5.86 Å, half at 6.15 Å and none at 7.28 Å, −13.7; all at 5.11 Å, none at 5.86 Å, all at 6.15 Å and none at 7.28 Å, −10.4; parallel, 0. With the full k-points, and relaxed only where that promised a gain, this state lies 18.9 meV per Cu below parallel spins. Relaxing this order promised next to no gain, so its structure is the one to which the parallel start relaxed. The list leaves out further states, from −13.1 up.", "Band gap (RPBE): 0.87 eV, indirect. The least direct gap is 0.88 eV. That is in the zone of the magnetic cell, which is twice as large as the crystal's primitive cell and folds its bands."]}, "run_times": {"this_calculation": ["The learned potential PET-OMat, first guess at the structure, which DFT may not use (36 atoms): 9 s on 4 vCPUs (Intel Xeon).", "Our DFT code, RPBE single point, 10 runs (36 atoms): from 42 s (24 k-points, light settings) to 2.6 min (24 k-points, spin-polarised, light settings) on 4 vCPUs (Intel Xeon), summing to 18 min.", "Our DFT code, RPBE single point, 15 runs (spin-polarised): from 16 s (36 atoms, 24 k-points, light settings) to 84 s (72 atoms, 48 k-points) on 16 vCPUs, summing to 10 min.", "Our DFT code, RPBE relaxation, 2 runs (36 atoms, spin-polarised): 76 s (24 k-points, 7 steps) and 2.2 min (48 k-points, 8 steps) on 16 vCPUs (AMD EPYC).", "Our DFT code, RPBE single point with band energies, 3 runs (72 atoms, 48 k-points, spin-polarised): from 2.5 min (bands at 10 k-points) to 6.3 min (bands at 50 k-points) on 16 vCPUs (AMD EPYC), summing to 15 min.", "Together these used 8.8 vCPU-hours."]}}